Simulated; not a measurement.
{"property": "core-level binding energies and their shifts (XPS)", "surface": "α-quartz SiO₂(10-10) with 7.6 vicinal silanols per nm²", "species": "HfCl4 (hafnium tetrachloride), adsorbed whole. Its Hf is bonded to 1 O of the surface. It accepts 1 hydrogen bond.", "structure_from": "r²SCAN+rVV10 in our DFT code relaxed it, after a search with a learned potential. It's the lowest structure found in which the adsorbate stays whole, and its reactions, which may lead lower, weren't searched for. In that functional it lies at -1.02 eV from the clean slab and the free adsorbate.", "series": ["Core levels after adsorption of the compounds MCl4 on α-quartz SiO₂(10-10) with 7.6 vicinal silanols per nm², changing the central atom M", "Core levels after adsorption of HfCl4 on hydroxylated SiO₂, changing its form and face"], "slab": "The slab was cut from the bulk crystal, with six planes of Si. Its lowest layers are held at the bulk's places, and their cut bonds are capped with OH. Its top was annealed with the learned potential PET-MAD-S 1.6, and r²SCAN+rVV10 then chose among several forms. Here its cell has 30 Si, 70 O, 20 H, Hf and 4 Cl in all, on 1.31 nm², which makes 0.76 of the added species per nm².", "definition": "A binding energy is the energy that takes one electron out of that atom's core shell, with the other electrons relaxed and the nuclei held, as in the main line of an X-ray photoelectron spectrum (XPS). It counts from the clean face's vacuum level, with the substrate's own lines held where they are on the clean face, as spectra are aligned in practice. A measured spectrum counts from the sample's Fermi level, and so lies several eV lower, so it's the distances between the lines here, the substrate's included, that compare with one. A shift is this line less the other, so that a positive one is a higher binding energy. Its initial-state part is the change in the depth of the shell's Kohn–Sham level without a hole, and its final-state part is the rest, which is negative where the hole is better screened. Satellites, multiplets and vibrations are left out.", "method": "Plane-wave PAW DFT in VASP 6.6.1, in r²SCAN, HSE06 and PBEsol, all on that one structure, with a cutoff of 450 eV, real-space projectors, Gaussian smearing of 0.05 eV, the Γ point, and the Coulomb kernel cut off across the vacuum. The PAW files are Si_GW, O, H, Hf_sv_GW and Cl_GW. Each energy is the difference of two self-consistent total energies, with and without the hole (ΔSCF). The hole is spherical and has no spin, and the rest of the core is frozen. The runs have no spin. The electron leaves the slab. Our own classical correction turns the thin slab, with a hole in every cell, into a thick solid with one hole. It treats the hole as a charge in a layered dielectric (after Komsa and Pasquarello, Phys. Rev. Lett. 110, 095505, 2013), whose permittivity is the slab's own answer to a field in r²SCAN. With a hole the bands' fillings are held, with few or no empty bands, so VASP's warnings of too few bands and of their order are expected. The energy is minimised until a step gains under 3 meV, or for at most 16 steps (twice, if those still gain over 30), in PBEsol from the ground state's orbitals, and then in each other functional from the last one's. That aims at the state which grows out of the ground state, though where the hole pulls an empty level down, electrons can drift into it. Charges are Bader's, from critic2, and count the hole's own. They're only a rough guide to a shift, since a hole makes its atom's basin swell, and the border between two atoms of one element moves easily. So a species' gain of Bader electrons overstates what the hole draws from the slab, most of all where its atom is bonded to the surface. A bond here is a distance within about 0.4 Å of the sum of two covalent radii.", "scale": "The calculation gives only differences, so each functional is made to match one measured line of each element, which no shift depends on: Hf 4f7/2 at 14.2 eV from the Fermi level in hafnium (as given by the X-Ray Data Booklet), with HSE06 made to match r²SCAN on HfCl4 gas instead; Cl 2p3/2 at 207.39 eV in HCl gas (as given by Beach, 1985); O 1s at 539.9 eV in H2O gas (as given by Ozaki et al., 2016); Si 2p3/2 at 107.1 eV in SiH4 gas (our estimate from the 107.3 eV that Ozaki et al., 2016 give for Si 2p, which we take for the doublet's centre). ", "known_errors": "Our lab check was on OH, water and small molecules on oxides, half of them on TiO₂. r²SCAN missed 14 measured shifts between two lines of one element in one sample by 0.30 eV on average, or 11% of their mean size (HSE06 by 0.31 eV and PBEsol by 0.29 eV), and by 1.1 at most, and had the right sign in 14 of the 14 of 0.2 eV or more. It missed 4 distances between lines of unlike elements by 0.34 eV on average, or 0.16% (HSE06 by 0.26 eV and PBEsol by 0.53 eV), and by 0.5 at most. That met our own marks. It had no case like this one, with such a species on this sort of substrate, so these values' errors may be larger. A transition metal's own line in a compound is less sure: r²SCAN missed 6 measured shifts of Ti, Cr, Fe and Co between gases by 0.45 eV on average, or 18% (HSE06 by 0.30 eV). The scale of Hf is set in a metallic crystal, and carries over to other materials less well. On such scales r²SCAN's binding energies of gases were off from measurements by -0.1 to +0.1 eV for Sn, -1.2 to -0.3 eV for Ti, -1.1 to -0.3 eV for Cr, +0.3 to +0.4 eV for Fe and +0.2 to +0.9 eV for Co (at most 0.3%), and no other element was tested. A distance between such a line and another element's has that error too, and shifts between like compounds should be surer. On the molecules by which we chose the PAW files, r²SCAN's shifts differed on average from those of all-electron PySCF, whose whole core relaxes, by 0.04 eV for Hf (2%; 3 molecules; 0.25 eV in the final-state part alone), 0.09 eV for Cl (3%; 7 molecules; 0.03 eV in the final-state part alone), 0.03 eV for O (2%; 8 molecules; 0.05 eV in the final-state part alone) and 0.18 eV for Si (7%; 6 molecules; 0.11 eV in the final-state part alone). In tests on a few insulators and semiconductors, a line moved by 0.03 eV on average and 0.16 at most with the holes twice as far apart, at the same coverage (21 holes, in PBEsol); by 0.03 eV on average and 0.10 at most with a thicker slab (9 holes, in PBEsol); by 0.01 eV on average and 0.08 at most with a finer k-mesh (15 holes, in PBEsol); by 0.03 eV on average and 0.13 at most with a cutoff of 600 eV and exact projectors (9 holes, in r²SCAN). Between our thin slabs of one compound, the distance of the substrate's own lines from each other varies by up to about 0.4 eV (0.7 in SrTiO₃). No shift of a surface species from a free molecule was checked against measurements, and such a one also has the error of the face's vacuum level. The lines are for this coverage, and include the field of the species in the other cells. In three PBEsol tests outside metals, a quarter of the coverage moved a line by 0.14 to 0.37 eV, or 14 to 27% of the species' change to the vacuum level. A line also depends on its structure: bonds 0.02 Å shorter moved one molecule's Hf 4f by 0.22 eV.", "substrate": {"about": "Its own lines are of a hole on one atom near the clean slab's middle, which is only 5 Å under its outermost atoms, moved by their initial-state shifts to the mean of that element's atoms there.", "binding_energy_eV": {"Si 2p3/2": {"r²SCAN": 108.79, "HSE06": 108.83, "PBEsol": 108.53}, "O 1s": {"r²SCAN": 538.12, "HSE06": 538.09, "PBEsol": 538.08}}, "electronic_permittivity_in_the_slab's_middle_in_r²SCAN": 2.4, "change_of_the_vacuum_level_from_the_clean_face's_in_r²SCAN_eV": 0.58}, "lines": [{"line": "Hf 4f7/2", "atom": "Hf1", "which_is": "Hf in HfCl4, bonded to 4 Cl, and to O of the surface", "atoms_like_it_with_itself": 1, "bond_lengths_ang": {"Cl": [2.32, 2.32, 2.34, 2.39], "surface O": [2.29]}, "height_over_the_clean_face's_outermost_heavy_atom_ang": 2.3, "binding_energy_eV": {"r²SCAN": 23.3, "HSE06": 23.31, "PBEsol": 22.87}, "shifts": [{"from": "free HfCl4's Hf bonded to 4 Cl", "eV": {"r²SCAN": -0.97, "HSE06": -0.96, "PBEsol": -1.02}, "initial-state_part_in_r²SCAN_eV": -0.24, "final-state_part_in_r²SCAN_eV": -0.73}], "in_r²SCAN": {"bader_charge_without_and_with_the_hole_e": [2.4, 2.41], "species'_gain_of_bader_electrons_with_the_hole": 0.12, "correction_for_the_hole's_images_already_included_eV": 2.81}}, {"line": "Cl 2p3/2", "atom": "Cl2", "which_is": "Cl in HfCl4, bonded to Hf", "atoms_like_it_with_itself": 1, "bond_lengths_ang": {"Hf": [2.32]}, "height_over_the_clean_face's_outermost_heavy_atom_ang": 4.6, "binding_energy_eV": {"r²SCAN": 204.53, "HSE06": 204.55, "PBEsol": 204.55}, "shifts": [{"from": "free HfCl4's Cl bonded to Hf", "eV": {"r²SCAN": -1.6, "HSE06": -1.6, "PBEsol": -1.59}, "initial-state_part_in_r²SCAN_eV": -0.9, "final-state_part_in_r²SCAN_eV": -0.7}], "in_r²SCAN": {"bader_charge_without_and_with_the_hole_e": [-0.58, 0.12], "species'_gain_of_bader_electrons_with_the_hole": 0.09, "correction_for_the_hole's_images_already_included_eV": 2.93}}, {"line": "Cl 2p3/2", "atom": "Cl3", "which_is": "Cl in HfCl4, bonded to Hf", "atoms_like_it_with_itself": 3, "bond_lengths_ang": {"Hf": [2.32]}, "height_over_the_clean_face's_outermost_heavy_atom_ang": 2.3, "binding_energy_eV": {"r²SCAN": 204.96, "HSE06": 204.97, "PBEsol": 204.95}, "shifts": [{"from": "free HfCl4's Cl bonded to Hf", "eV": {"r²SCAN": -1.17, "HSE06": -1.18, "PBEsol": -1.19}, "initial-state_part_in_r²SCAN_eV": -0.44, "final-state_part_in_r²SCAN_eV": -0.73}], "in_r²SCAN": {"bader_charge_without_and_with_the_hole_e": [-0.58, 0.11], "species'_gain_of_bader_electrons_with_the_hole": 0.08, "range_of_the_like_atoms'_initial-state_shifts_from_this_one_eV": [-0.09, 0.01], "correction_for_the_hole's_images_already_included_eV": 2.79}}, {"line": "O 1s", "atom": "O4", "which_is": "surface O bonded to H and Si, and to Hf of the species", "atoms_like_it_with_itself": 1, "bond_lengths_ang": {"H": [1.01], "Si": [1.65], "species Hf": [2.29]}, "hydrogen_bonds": ["donated to O, 1.55 Å from the H"], "height_over_the_clean_face's_outermost_heavy_atom_ang": 0.0, "binding_energy_eV": {"r²SCAN": 538.79, "HSE06": 538.81, "PBEsol": 538.7}, "shifts": [{"from": "the substrate's own line", "eV": {"r²SCAN": 0.68, "HSE06": 0.72, "PBEsol": 0.62}, "initial-state_part_in_r²SCAN_eV": 0.76, "final-state_part_in_r²SCAN_eV": -0.08}], "in_r²SCAN": {"bader_charge_without_and_with_the_hole_e": [-1.53, -0.91], "correction_for_the_hole's_images_already_included_eV": 2.59}}], "agreement_of_the_functionals": {"shifts_whose_sign_they_agree_on": 4, "shifts_whose_sign_they_disagree_on": 0, "their_mean_span": "0.05 eV, or 4% of the shifts' mean size"}, "clean_face's_top_atoms'_binding_energies_in_r²SCAN_eV": ["O bonded to H and Si, 0.0 Å deep: 538.27", "O bonded to H and Si, 0.3 Å deep: 538.90", "O bonded to 2 Si, 1.1 Å deep: 538.25", "O bonded to 2 Si, 1.6 Å deep: 538.41", "O bonded to 2 Si, 2.6 Å deep: 538.11"], "structure": {"about": "In Å, with z along the outward normal. The atoms with lines are numbered, and the rest of the species and the slab's nearest atoms follow.", "cell_ang": [[11.121, 0.0, 0.0], [0.937, 11.766, 0.0], [0.0, 0.0, 24.0]], "atoms": ["Hf1 0.00 0.00 0.00", "Cl2 0.23 -0.29 2.29", "Cl3 -1.96 1.24 -0.03", "O4 0.03 0.23 -2.28", "Cl 1.98 1.31 -0.21", "Cl -0.34 -2.26 -0.51", "H -0.23 1.19 -2.47", "Si 0.18 -0.68 -3.65", "H 3.10 0.69 -1.93", "O -0.70 2.64 -2.70", "O 0.75 0.30 -4.80", "O 1.22 -1.87 -3.36", "H 0.05 -4.25 -2.20", "O -1.24 -1.34 -4.05", "H -1.56 2.78 -2.28", "O 3.60 0.31 -2.67", "H -2.66 -3.60 -2.25", "O -2.97 0.50 -3.43", "O 0.92 -4.42 -2.61", "O -4.01 2.55 -2.27", "O -2.27 -4.50 -2.25", "Si -2.82 -1.06 -3.83"]}, "run_times": ["the ground state of a slab in VASP, in PBEsol and then r²SCAN and then HSE06, with its answer to a field (125 atoms): 1,400 s on 16 vCPUs (AMD EPYC).", "a core hole of a slab in VASP, in PBEsol and then r²SCAN and then HSE06, 4 runs (125 atoms): 782 to 912 s each on 16 vCPUs (AMD EPYC, Intel Xeon)."]}